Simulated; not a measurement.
{"formula": "Mn4OF6", "space_group": "P4_2/nmc", "property": "effective masses", "method": {"name": "r²SCAN+U without spin–orbit coupling or phonons, as the bare bands' conductivity masses, averaged over each edge's carriers at 300 K", "program": "The DFT code and BoltzTraP2 26.3.1"}, "notes": ["A carrier's mass is the harmonic mean over directions.", "The distance to the next band is the least at one k-point, among the states within 0.1 eV of the edge.", "The masses are averaged over magnetic domains.", "The moments are held in their order, which a real crystal may have lost at 300 K. Another order, even of nearly the same energy, can halve or double a heavy mass.", "These masses can depend strongly on the U, and with the same U two codes differed by a quarter in one of our tests. Real carriers in such a crystal may hop as small polarons, which are left out.", "The remaining notes are on the crystal's structure and ground state.", "In our tests on five chlorides and bromides, the gap in r²SCAN with a U was up to 1.5 eV too narrow. We have tested no fluoride, whose gap may be several eV too narrow.", "r²SCAN+U can choose the wrong magnetic order, or give one to a crystal that really has none."], "caution": "Some of these results are doubtful; see the notes after them.", "structure": {"origin_choice": 2, "cell": {"a": 7.169, "c": 5.151}, "sites": [["Mn", "8g", 0.25, 0.0003, 0.0557], ["O", "2a", 0.75, 0.25, 0.75], ["F", "4d", 0.25, 0.25, 0.3325], ["F", "8f", 0.5409, 0.4591, 0.25]], "relaxed_in": "r²SCAN+U (U = 1.7 eV on Mn)", "starting_structure": "a calculated one from the Materials Project"}, "values": {"electron_mass_mₑ": 0.5, "electron_density_of_states_mass_mₑ": 0.5, "effective_density_of_conduction_states_at_300_K_per_cm3": 8.8e+18, "conduction_bottom_at": "Γ", "distance_to_the_next_conduction_band_of_its_spin_eV": 1.8, "hole_mass_mₑ": 6.8, "hole_masses_by_direction_mₑ": {"in the ab plane": 5.8, "along c": 9.8}, "hole_density_of_states_mass_mₑ": 8.6, "effective_density_of_valence_states_at_300_K_per_cm3": 6.3e+20, "valence_top_at": "Γ", "distance_to_the_next_valence_band_of_its_spin_eV": 0.05}, "ground_state": {"method": "r²SCAN+U", "program": "dft", "energy_above_hull_meV_per_atom": 4, "magnetic_order": "antiferromagnetic"}, "notes_on_the_results": {"notes": ["The remaining notes are on the crystal's structure and ground state.", "Learned potentials relaxed some other structures of this formula and put them higher, and DFT didn't calculate them, so one may still be lower.", "In its magnetic order, a distortion shifts atoms by up to 0.02 Å, which is averaged out in the structure that is given."], "on_the_method": {"known_error": "We have no test on magnets or on bands as narrow as its holes', whose masses depend strongly on the functional and the U, and whose real carriers often hop as small polarons."}}, "run_times": {"this_property": ["r²SCAN+U single point with band energies, 5 runs (22 atoms, 144 k-points, spin-polarised): from 42 s (bands at 45 k-points) to 1.8 min (bands at 320 k-points) on 16 vCPUs (AMD EPYC), summing to 6.8 min.", "BoltzTraP2, band interpolation and Boltzmann transport (22 atoms, 10 bands, 421 irreducible k-points): 7 s on 4 vCPUs (AMD EPYC).", "Together these used 1.8 vCPU-hours."]}}